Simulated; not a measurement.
{"formula": "Sc4GaAlN2", "space_group": "P-6m2", "property": "relaxed structure and formation energy", "method": {"name": "r²SCAN", "program": "dft", "known_error": "On compounds other than oxides and halides in our tests, it missed measured formation enthalpies by 0.06 eV per atom and volumes by 1.6% on average. Its competing phases and elements may have used any of our builds. Put on one zero, their energies agreed within 0.13 meV per atom in nine of ten, but about one magnetic run in fifty ended in another state."}, "notes": ["A learned potential took the relaxation's first steps, and DFT finished it. No distortion of lower symmetry was looked for, except any that an order of spins or orbitals brings, so the crystal may be unstable against one.", "The hull is built from a list of measured and predicted phases of these elements, in the same method. Most of those were relaxed by a learned potential and then loosely by DFT, which in a few left the potential's cell as it was.", "In our tests the cohesive energies of 22 transition metals missed by 0.4 eV per atom on average, and a compound carries its elements' errors in proportion.", "The states at the Fermi level are averaged over about 0.1 eV.", "A label such as Sc1 counts that element's sites, in the structure's order.", "Our list of phases has no other structure of this formula, so none was compared."], "structure": {"cell": {"a": 3.216, "c": 14.226}, "sites": [["Sc", "2g", 0, 0, 0.3323], ["Sc", "2h", "1/3", "2/3", 0.1594], ["Ga", "1a", 0, 0, 0], ["Al", "1d", "1/3", "2/3", 0.5], ["N", "2i", "2/3", "1/3", 0.2459]], "relaxed_in": "r²SCAN", "before_relaxation": {"source": "a calculated one from the Open Quantum Materials Database", "space_group": "P-6m2", "cell": {"a": 3.212, "c": 14.268}, "sites": [["Sc", "2g", 0, 0, 0.3336], ["Sc", "2h", "1/3", "2/3", 0.1611], ["Ga", "1a", 0, 0, 0], ["Al", "1d", "1/3", "2/3", 0.5], ["N", "2i", "2/3", "1/3", 0.2473]]}}, "values": {"formation_energy_eV_per_atom": -1.291, "energy_above_hull_meV_per_atom": 118, "cohesive_energy_eV_per_atom": 5.31, "band_gap_eV": 0.0, "states_at_fermi_level_per_eV_per_atom": 0.53, "unenhanced_sommerfeld_coefficient_mJ_per_K2_per_mol_of_atoms": 1.25, "density_g_per_cm3": 3.97, "volume_Å3_per_atom": 15.93, "magnetic_order": "none", "dimensions_of_bonding": 3, "is_polar": false, "nearest_neighbours_Å": {"Sc–N": 2.23, "Sc–Ga": 2.93, "Sc–Al": 3.02}, "neighbours": {"Sc1": "3 N at 2.23 Å, 3 Al at 3.02 Å and 9 Sc (3 at 3.08 and 6 at 3.22 Å)", "Sc2": "3 N at 2.23 Å, 3 Ga at 2.93 Å and 9 Sc (3 at 3.08 and 6 at 3.22 Å)", "Ga": "6 Sc at 2.93 Å and 6 Ga at 3.22 Å [anticuboctahedron]", "Al": "6 Sc at 3.02 Å and 6 Al at 3.22 Å [anticuboctahedron]", "N": "6 Sc at 2.23 Å [NSc₆ octahedron]"}, "lowest_mixture_of_other_formulas": [{"formula": "Sc3GaN", "space_group": "Pm-3m", "share_of_atoms": 0.375, "formation_energy_eV_per_atom": -1.288, "structure_is_by_analogy": true}, {"formula": "ScN", "space_group": "Fm-3m", "share_of_atoms": 0.35, "formation_energy_eV_per_atom": -2.18, "structure_is_from": "the Materials Project"}, {"formula": "ScAl2", "space_group": "Fd-3m", "share_of_atoms": 0.15, "formation_energy_eV_per_atom": -0.53, "structure_is_from": "the Materials Project"}, {"formula": "Sc2Ga2Al", "space_group": "P4/mbm", "share_of_atoms": 0.125, "formation_energy_eV_per_atom": -0.663, "structure_is_from": "Alexandria"}], "energy_above_that_mixture_meV_per_atom": 118}, "notes_on_the_results": {"notes": ["Through its 3 N, each Sc shares edges with 3 Sc, and corners with 9 Sc (Sc–N–Sc 92 to 180°). That count leaves out Ga and Al.", "The formation energy is relative to hcp Sc (ferromagnetic in r²SCAN, unlike the real metal; the moments lower that metal by about 40 meV per Sc atom), α-Ga, fcc Al and N₂ molecules.", "No lower state came from starting with parallel or opposed spins."]}, "run_times": {"relaxation_and_ground_state": ["The learned potential PET-MAD, first guess at the structure, which DFT may not use (8 atoms): 15 s on 4 vCPUs (AMD EPYC).", "r²SCAN single point, 10 runs (8 atoms): from 10 s (363 k-points, light settings) to 42 s (363 k-points, spin-polarised, light settings) on 4 vCPUs, summing to 3.5 min.", "r²SCAN single point, 2 runs (16 atoms, 288 k-points, spin-polarised, light settings): 11 to 19 s each on 16 vCPUs (AMD EPYC).", "r²SCAN relaxation (8 atoms, 432 k-points, 5 steps): 17 s on 4 vCPUs (AMD EPYC).", "r²SCAN single point with band energies (8 atoms, 432 k-points, bands at 150 k-points): 16 s on 4 vCPUs (AMD EPYC).", "Together these used 25 vCPU-minutes."]}}